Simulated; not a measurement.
{"formula": "SrB2C2", "space_group": "I4/mcm", "property": "Seebeck coefficient against doping and temperature", "of": {"carriers": "electrons"}, "method": {"name": "Boltzmann equation at a constant relaxation time, on r²SCAN's bands with spin–orbit coupling", "program": "The DFT code and BoltzTraP2 26.3.1", "known_error": "In our tests on 18 doped crystals with gaps under 1 eV in r²SCAN, it missed 76 measured coefficients by 24 μV/K in the median, and nine in ten by under 100."}, "notes": ["BoltzTraP2 interpolated the bands from 422 k-points that symmetry leaves distinct, and misses further points near the edges by about 1 meV.", "Each mass is that of one parabolic band with as many electrons and the same conductivity or Seebeck coefficient. Those are of the electrons alone, and count the undoped crystal's own among them.", "The values without an axis are for grains of all orientations side by side.", "While one sign of carrier conducts, the coefficient depends on how the relaxation time changes with energy, and not on its length. The second set of values has scattering in proportion to the density of states, which in doped crystals missed measurements by more, nearly always falling short, and sometimes had the wrong sign.", "Doping only moves the Fermi level in the static crystal's bands, which is crude at 10²¹ per cm³. Phonon drag and polarons are left out, and whether the crystal can be so doped or so heated isn't calculated."], "caution": "Some of these results are doubtful; see the notes after them.", "structure": {"cell": {"a": 5.395, "c": 8.146}, "sites": [["Sr", "4a", 0, 0, 0.25], ["B", "8h", 0.1396, 0.6396, 0], ["C", "8h", 0.3416, 0.8416, 0]], "relaxed_in": "r²SCAN", "starting_structure": "a calculated one, made by putting other elements into a structure from the Materials Project or the Crystallography Open Database and relaxing it with the learned potential PET-OMat"}, "values": {"net_doping_per_cm3": [1e+18, 1e+19, 1e+20, 1e+21], "seebeck_coefficient_microvolt_per_K": {"300 K": [-517, -320, -136, -36], "600 K": [-289, -398, -212, -75], "900 K": [16, -203, -261, -113]}, "seebeck_coefficient_with_scattering_by_density_of_states_microvolt_per_K": {"300 K": [-486, -290, -112, -17], "600 K": [-415, -365, -177, -33], "900 K": [-231, -309, -216, -55]}, "seebeck_coefficient_by_axis_microvolt_per_K": {"a": {"300 K": [-512, -315, -133, -37], "600 K": [-266, -394, -209, -77], "900 K": [50, -179, -259, -118]}, "c": {"300 K": [-538, -340, -149, -35], "600 K": [-374, -415, -224, -69], "900 K": [-124, -289, -268, -99]}}, "conductivity_over_relaxation_time_1e18_per_ohm_m_s": {"300 K": [0.034, 0.35, 3.7, 46], "600 K": [0.062, 0.38, 3.9, 46], "900 K": [0.58, 0.71, 4.2, 46]}, "conductivity_over_relaxation_time_by_axis_1e18_per_ohm_m_s": {"a": {"300 K": [0.041, 0.42, 4.3, 51], "600 K": [0.073, 0.44, 4.5, 51], "900 K": [0.7, 0.83, 4.7, 52]}, "c": {"300 K": [0.02, 0.2, 2.4, 36], "600 K": [0.039, 0.26, 2.8, 35], "900 K": [0.34, 0.46, 3.0, 34]}}, "undoped_seebeck_coefficient_microvolt_per_K": {"300 K": 240, "600 K": 105, "900 K": 47}, "undoped_seebeck_coefficient_with_scattering_by_density_of_states_microvolt_per_K": {"300 K": -63, "600 K": -184, "900 K": -215}, "undoped_seebeck_coefficient_by_axis_microvolt_per_K": {"a": {"300 K": 254, "600 K": 135, "900 K": 81}, "c": {"300 K": 176, "600 K": -26, "900 K": -97}}, "undoped_conductivity_over_relaxation_time_1e18_per_ohm_m_s": {"300 K": 8.4e-05, "600 K": 0.051, "900 K": 0.58}, "undoped_conductivity_over_relaxation_time_by_axis_1e18_per_ohm_m_s": {"a": {"300 K": 0.0001, "600 K": 0.061, "900 K": 0.7}, "c": {"300 K": 4.6e-05, "600 K": 0.029, "900 K": 0.33}}, "undoped_carriers_of_each_sign_per_cm3": {"300 K": 980000000000000.0, "600 K": 6.1e+17, "900 K": 7.3e+18}, "fermi_level_above_the_conduction_band_bottom_eV": {"300 K": [-0.09, -0.03, 0.06, 0.34], "600 K": [-0.22, -0.11, 0.03, 0.33], "900 K": [-0.23, -0.19, -0.02, 0.31]}, "conductivity_mass_in_electron_masses": {"300 K": [0.82, 0.82, 0.77, 0.61], "600 K": [0.75, 0.75, 0.72, 0.61], "900 K": [0.7, 0.7, 0.68, 0.61]}, "seebeck_mass_in_electron_masses": {"300 K": [1.2, 1.2, 1.1, 1.2], "600 K": [1.2, 1.2, 1.2, 1.3], "900 K": [1.2, 1.2, 1.2, 1.4]}, "highest_power_factor_over_relaxation_time_1e10_W_per_m_K2_s": {"300 K": 6.8, "600 K": 26, "900 K": 59}, "doping_at_that_power_factor_per_cm3": {"300 K": 1e+20, "600 K": 1e+21, "900 K": 1e+21}, "seebeck_coefficient_at_that_power_factor_microvolt_per_K": {"300 K": -121, "600 K": -75, "900 K": -113}, "with_a_coefficient_of_at_least_100_microvolt_per_K": {"highest_power_factor_over_relaxation_time_1e10_W_per_m_K2_s": {"600 K": 23}, "doping_at_that_power_factor_per_cm3": {"600 K": 5e+20}, "seebeck_coefficient_at_that_power_factor_microvolt_per_K": {"600 K": -101}}, "gap_of_these_bands_eV": 0.55}, "ground_state": {"method": "r²SCAN", "program": "dft", "energy_above_hull_meV_per_atom": 0, "magnetic_order": "none"}, "notes_on_the_results": {"notes": ["The undoped crystal's own electrons and holes change the coefficient by 10 μV/K or more up to 10¹⁸ per cm³ at 600 K and up to 10¹⁹ at 900 K, and the second set's often at heavier doping and lower temperature too. Those values, of which some even have their sign reversed, hang on the gap, and on giving electrons and holes the same relaxation time. r²SCAN usually makes a gap too narrow. HSE06 gives these bands a gap of 0.85 eV.", "The bands have a gap of 0.55 eV, against a gap of 0.56 eV without spin–orbit coupling.", "Within 0.3 eV of their bottom, the conduction bands have minima at the zone-boundary point k = (0, 0, 1) (one valley). Here k is in the reciprocal axes of the conventional cell. Valleys with a barrier of under 15 meV between them count as one.", "The undoped values hang on the gap, and the coefficient above all on the assumption that electrons and holes have the same relaxation time. At 300, 600 and 900 K the two sets disagree even in its sign, so the bands alone don't settle it. At 300 K they hold only for a perfect crystal, since a real one's defects can outnumber so few carriers. At 300 K the coefficient can be tens of μV/K off, since the sums count no state over 18 kT from the Fermi level.", "The highest power factor is sought among the dopings of 10¹⁷ to 10²¹ per cm³ that give the coefficient the carriers' own sign, and leave the Fermi level within 0.5 eV of the gap. At 600 and 900 K it is still rising at one of those limits. At 600 K its coefficient is under 100 μV/K in size, so the carriers' own conduction of heat would leave a poor thermoelectric.", "The remaining notes are on the crystal's structure and ground state.", "At its size, the gap in r²SCAN is typically 20 to 40% too narrow, by our tests, and can be under half the real one."]}, "run_times": {"this_property": ["r²SCAN+SOC single point with band energies, 3 runs (10 atoms, 144 k-points): from 8 s (bands at 40 k-points) to 25 s (bands at 251 k-points) on 16 vCPUs (AMD EPYC), summing to 50 s.", "BoltzTraP2, band interpolation and Boltzmann transport (10 atoms, 6 bands, 422 irreducible k-points): 8 s on 4 vCPUs (AMD EPYC).", "BoltzTraP2, band interpolation and search for valleys (10 atoms, 6 bands, 422 irreducible k-points): 4 s on 4 vCPUs (AMD EPYC).", "Together these used 14 vCPU-minutes."]}}